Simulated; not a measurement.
{"formula": "CsMn(HSO4)(SO4)·2H2O", "space_group": "P1", "property": "band gap", "method": {"name": "HSE06, without phonons or spin–orbit coupling", "program": "dft"}, "notes": ["The least direct gap is taken within one spin.", "Excitations within a partly filled d shell can absorb light far below this gap.", "Coordinates of k are in the reciprocal axes of the conventional cell.", "The remaining notes are on the crystal's structure and ground state.", "r²SCAN+U can choose the wrong magnetic order, or give one to a crystal that really has none."], "caution": "The crystal's structure or ground state is in some doubt; see the notes after the results.", "structure": {"cell": {"a": 4.791, "b": 5.919, "c": 8.604, "alpha": 103.69, "beta": 96.12, "gamma": 93.82}, "sites": [["Cs", "1a", 0.0075, -0.0123, 0.0068], ["Mn", "1a", 0.0004, 0.9926, 0.4997], ["H", "1a", -0.0314, 0.3532, 0.3438], ["H", "1a", 0.3746, 0.7253, 0.6429], ["H", "1a", 0.5102, 0.4671, -0.0106], ["H", "1a", 0.6531, 0.2903, 0.3588], ["H", "1a", 1.0697, 0.6335, 0.6563], ["S", "1a", 0.4378, 0.6803, 0.2705], ["S", "1a", 0.5699, 0.3109, 0.7359], ["O", "1a", 0.1865, 0.7726, 0.653], ["O", "1a", 0.2712, 0.8815, 0.3208], ["O", "1a", 0.2803, 0.4558, 0.2635], ["O", "1a", 0.2972, 0.2863, 0.6353], ["O", "1a", 0.5131, 0.6851, 0.1068], ["O", "1a", 0.5104, 0.3025, 0.9093], ["O", "1a", 0.6974, 0.708, 0.3861], ["O", "1a", 0.7268, 0.5338, 0.7459], ["O", "1a", 0.7261, 0.1066, 0.6864], ["O", "1a", 0.8352, 0.2283, 0.3565]], "relaxed_in": "r²SCAN+U (U = 1.7 eV on Mn)", "starting_structure": "a calculated one from the Alexandria database"}, "values": {"band_gap_eV": 5.63, "gap_type": "indirect", "valence_top_at": "zone-boundary point k = (0.5, 0, 0)", "conduction_bottom_at": "Γ", "least_direct_gap_eV": 5.75, "least_direct_gap_at": "Γ", "sizes_of_the_largest_moments_within_atomic_spheres_μB": {"Mn": 4.26}}, "ground_state": {"method": "r²SCAN+U", "program": "dft", "energy_above_hull_meV_per_atom": 5, "band_gap_eV": 4.53, "magnetic_order": "ferromagnetic", "kind_of_order_is_decided_in_this_method": false}, "notes_on_the_results": {"notes": ["Both edges belong to the majority spin.", "The remaining notes are on the crystal's structure and ground state.", "The magnetic order is undecided, since the lowest states are too close to rank with confidence.", "The gap depends on the order: in r²SCAN+U and on the same k-points, another state, with opposed spins and no net moment, has a gap that is 0.15 eV wider."], "on_the_method": {"known_error": "We have no test on such salts of divalent manganese, and in our tests on ten ionic halides without moments, to which it gave 4 to 6 eV, HSE06 was 1.1 to 2.6 eV narrower than the measured band gap."}}, "run_times": {"this_property": ["HSE06 single point with band energies (19 atoms, 24 k-points, bands at 4 k-points, spin-polarised): 43 s on 16 vCPUs (Intel Xeon)."]}}